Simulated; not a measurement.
{"formula": "CaMn2O4", "space_group": "Pbcm", "property": "sound speeds, the Debye temperature, and rough estimates of the thermal conductivity", "method": {"name": "Christoffel's equation for sound, starting from the crystal as relaxed in revPBE+D3", "program": "dft", "run_in": "revPBE+D3", "by_quantity": ["Debye temperature, longitudinal speed of sound, transverse speed of sound: revPBE+D3, from the elastic constants"], "in_general": "The elastic constants, from strained cells in the ground state's own method, give the speeds and the Debye temperature. Cahill's model gives the conductivity of a glass, and Slack's formula a rough one for the crystal, with no scattering calculated and the anharmonicity guessed from Poisson's ratio. In our test on 51 measured crystals, with r²SCAN's elastic constants, Slack's was typically off by a factor of 2.6, either way. The ground state's own program gives the stresses. Our own scripts fit the elastic constants to them, and apply the published formulas."}, "values": {"longitudinal_sound_speed_of_a_polycrystal_in_km/s": 6.55, "shear_sound_speed_of_a_polycrystal_in_km/s": 3.84, "Debye_mean_of_the_sound_speeds_in_km/s": 4.23, "highest_sound_speed_in_any_direction_in_km/s": 7.89, "lowest_sound_speed_in_any_direction_in_km/s": 3.5, "acoustic_impedance_of_a_polycrystal_in_MRayl": 30.4, "Debye_temperature_from_the_elastic_constants_in_K": 567, "least_lattice_thermal_conductivity_at_300_K_by_Cahill's_model_in_W/(m_K)": 1.31, "lattice_thermal_conductivity_at_300_K_by_Slack's_formula_in_W/(m_K)": 6.9}, "structure": {"cell": {"a": 3.185, "b": 9.934, "c": 9.692}, "sites": [["Ca", "4d", 0.1777, 0.1473, 0.25], ["Mn", "8e", 0.3054, 0.6141, 0.5678], ["O", "4c", 0.0866, 0.25, 0], ["O", "4d", 0.3112, 0.817, 0.25], ["O", "8e", 0.3071, 0.5281, 0.1081]], "relaxed_in": "revPBE+D3", "starting_structure": "a measured one from the Crystallography Open Database"}, "notes_on_the_results": {"notes": ["Sound, from the elastic constants by the DFT code's revPBE+D3: in a polycrystal 6.55 km/s lengthwise and 3.84 in shear, from a bulk modulus of 108 GPa, a shear modulus of 68.4 GPa and a density of 4.63 g/cm³. Its acoustic impedance is 30.4 MRayl.", "The three waves' speeds in km/s are 5.86, 3.71 and 3.56 along a; 6.15, 4.26 and 3.71 along b; 7.89, 4.26 and 3.56 along c. Over all directions they range from 3.50 to 7.89.", "Debye temperature: 567 K, from a mean speed of 4.23 km/s, which is over the single crystal's directions and weights the slowest waves most.", "Cahill's model gives 1.31 W/(m K) at 300 K for the conductivity that its lattice would have as a glass, which is roughly the least that it could have.", "Slack's formula gives 6.9 W/(m K) at 300 K, for 28 atoms in the primitive cell and a Grüneisen parameter of 1.44, which is only guessed from Poisson's ratio, 0.24. No scattering of phonons was calculated."]}, "run_times": {"this_calculation": ["revPBE+D3 relaxation in a fixed cell for the elastic constants, 7 runs (56 atoms, 45 k-points, spin-polarised): from 65 s (4 steps) to 3.4 min (5 steps) on 16 vCPUs, summing to 10 min."]}}